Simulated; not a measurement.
{"formula": "Cs3OsO5", "space_group": "Cmcm", "property": "relaxed structure and formation energy", "method": {"name": "r²SCAN", "program": "dft", "known_error": "On oxides and halides in our tests, it missed measured formation enthalpies by 0.07 eV per atom and volumes by 1% on average. Its competing phases and elements may have used any of our builds. Put on one zero, their energies agreed within 0.13 meV per atom in nine of ten, but about one magnetic run in fifty ended in another state."}, "notes": ["A learned potential took the relaxation's first steps, and DFT finished it. No distortion of lower symmetry was looked for, except any that an order of spins or orbitals brings, so the crystal may be unstable against one.", "The values with spin–orbit coupling rest on a further run, with no atom moved and the spins started along c. All the others leave it out.", "The hull is built from a list of measured and predicted phases of these elements, in the same method. Most of those were relaxed by a learned potential and then loosely by DFT, which in a few left the potential's cell as it was.", "In our tests the cohesive energies of 22 transition metals missed by 0.4 eV per atom on average, and a compound carries its elements' errors in proportion.", "A label such as Cs1 counts that element's sites, in the structure's order.", "The formation energy is relative to bcc Cs, hcp Os and O₂ molecules.", "The magnetic orders were compared without spin–orbit coupling, which is strong on Os, and can change which is lowest.", "r²SCAN can choose the wrong magnetic order, or give one to a crystal that really has none."], "caution": "Some of these results are doubtful; see the notes after them.", "values": {"formation_energy_eV_per_atom": -1.586, "energy_above_hull_meV_per_atom": 0, "cohesive_energy_eV_per_atom": 4.29, "band_gap_eV": 0.26, "gap_is_direct": true, "least_direct_gap_eV": 0.26, "density_g_per_cm3": 5.73, "volume_Å3_per_atom": 21.56, "magnetic_order": "antiferromagnetic", "kind_of_order_is_decided_in_this_method": true, "net_moment_μB_per_formula_unit": 0.0, "formation_energy_with_spin_orbit_eV_per_atom": -1.589, "band_gap_with_spin_orbit_eV": 0.3, "dimensions_of_bonding": 3, "is_polar": false, "nearest_neighbours_Å": {"Os–O": 1.78, "Cs–O": 2.95}, "neighbours": {"Cs1": "7 O (5 at 2.95 to 3.03 and 2 at 3.54 Å)", "Cs2": "10 O (8 at 3.08 to 3.28 and 2 at 3.76 Å)", "Os": "5 O (2 at 1.78, 1 at 1.82 and 2 at 1.88 Å) [OsO₅ trigonal bipyramid]", "O1": "1 Os at 1.82 Å and 5 Cs (1 at 2.95 and 4 at 3.20 Å)", "O2": "1 Os at 1.78 Å and 6 Cs (3 at 2.99 to 3.08 and 3 at 3.54 to 3.76 Å)", "O3": "1 Os at 1.88 Å and 5 Cs (1 at 3.03, 2 at 3.14 and 2 at 3.28 Å)"}, "shortest_distances_of_other_pairs_Å": {"Cs–Os": 3.85, "Cs–Cs": 3.92}, "lowest_mixture_of_other_formulas": [{"formula": "Cs4OsO6", "space_group": "R-3c", "share_of_atoms": 0.611, "formation_energy_eV_per_atom": -1.541, "structure_is_from": "Alexandria"}, {"formula": "Cs2OsO4", "space_group": "Pnma", "share_of_atoms": 0.389, "formation_energy_eV_per_atom": -1.543, "structure_is_from": "our own calculations"}], "energy_above_that_mixture_meV_per_atom": -44}, "structure": {"cell": {"a": 9.757, "b": 8.721, "c": 9.121}, "sites": [["Cs", "4c", 0, 0.2014, 0.25], ["Cs", "8e", 0.2723, 0, 0], ["Os", "4c", 0, 0.7475, 0.25], ["O", "4c", 0, 0.5392, 0.25], ["O", "8f", 0, 0.1608, 0.5758], ["O", "8g", 0.1924, 0.7452, 0.25]], "relaxed_in": "r²SCAN", "before_relaxation": {"source": "a guess, made by putting other elements into another crystal's structure, and relaxing or resizing it with learned potentials", "space_group": "Cmcm", "cell": {"a": 9.725, "b": 8.777, "c": 9.128}, "sites": [["Cs", "4c", 0, 0.1971, 0.25], ["Cs", "8e", 0.2699, 0, 0], ["Os", "4c", 0, 0.7401, 0.25], ["O", "4c", 0, 0.5348, 0.25], ["O", "8f", 0, 0.1638, 0.5767], ["O", "8g", 0.1914, 0.7428, 0.25]]}}, "notes_on_the_results": {"notes": ["Another structure of this formula, one built by analogy with a form of Na₃OsO₅, in space group P3_121, lies 12 meV per atom above the crystal.", "The relaxed crystal is itself among the listed phases, one built by analogy with a form of Cs₃IO₅.", "The band gap is direct, at the zone-boundary point k = (1, 0, 0). The valence bands are as high at the zone-boundary point k = (1, 0, 0.5), to within 0.01 eV. Here k is in the reciprocal axes of the conventional cell.", "Spin–orbit coupling changes the gap by at most a third, and on average narrows the direct gaps by under a third of the least one, so the bands are taken not to be inverted by it.", "Without a U, the gap in r²SCAN of a compound with moments on an open d shell can be several times too narrow."]}, "run_times": {"relaxation_and_ground_state": ["The learned potential PET-MAD, first guess at the structure, which DFT may not use (18 atoms): 11 s on 4 vCPUs (Intel Xeon).", "r²SCAN single point, 4 runs (18 atoms, 32 k-points): from 7 s (light settings) to 29 s (spin-polarised) on 4 vCPUs, summing to 63 s.", "r²SCAN single point, 10 runs (spin-polarised): from 8 s (36 atoms, 16 k-points, light settings) to 28 s (18 atoms, 128 k-points) on 16 vCPUs, summing to 2.2 min.", "r²SCAN relaxation (18 atoms, 108 k-points, spin-polarised, 6 steps): 28 s on 16 vCPUs (Intel Xeon).", "r²SCAN single point with band energies, 3 runs (18 atoms, spin-polarised): from 8 s (32 k-points, bands at 11 k-points) to 30 s (108 k-points, bands at 77 k-points) on 16 vCPUs (AMD EPYC), summing to 55 s.", "r²SCAN+SOC single point with band energies, 2 runs (18 atoms, 32 k-points): 19 s (bands at 11 k-points) and 27 s (with a search for the band edges over many further k-points) on 16 vCPUs (AMD EPYC).", "Together these used 75 vCPU-minutes."]}}